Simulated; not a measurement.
{"formula": "LaRh2Cu3", "space_group": "P6/mmm", "property": "plasma frequency and Fermi velocity", "method": {"name": "r²SCAN", "program": "The DFT code and BoltzTraP2 26.3.1", "known_error": "In our tests on 28 metals, its plasma frequencies missed the measured ones by 13% in the median and were mostly too high, most of all in the magnets Fe and FeSn, at 1.7 and 2.6 times the measured."}, "notes": ["BoltzTraP2 interpolated the bands from 1120 irreducible k-points. The sums over the Fermi surface are at 300 K, without spin–orbit coupling. The plasma frequency is Drude's, unscreened. All electrons are taken to have one mean free path λ, which isn't calculated. Correlations that make electrons heavier are left out."], "values": {"plasma_frequency_eV": 3.07, "rms_fermi_velocity_1e5_m_per_s": 2.82, "resistivity_times_mean_free_path_1e-16_ohm_m2": 17.1, "lowest_plasma_frequency_eV": 2.95, "highest_plasma_frequency_eV": 3.31, "resistivity_times_mean_free_path_along_best_axis_1e-16_ohm_m2": 16.7, "resistivity_times_mean_free_path_along_worst_axis_1e-16_ohm_m2": 18.0}, "structure": {"cell": {"a": 5.059, "c": 4.328}, "sites": [["La", "1a", 0, 0, 0], ["Rh", "2c", "1/3", "2/3", 0], ["Cu", "3g", 0.5, 0, 0.5]], "relaxed_in": "r²SCAN", "starting_structure": "a calculated one from the Alexandria database"}, "ground_state": {"method": "r²SCAN", "program": "dft", "energy_above_hull_meV_per_atom": 79, "magnetic_order": "none"}, "notes_on_the_results": {"notes": ["The plasma frequency is 2.95 eV in the ab plane and 3.31 along c, with a root mean square of 3.07. On their own k-mesh, these sums have 0.73 states per eV and atom at the Fermi level.", "The resistivity times λ is 16.7 × 10⁻¹⁶ Ω m² in the ab plane and 18.0 along c, with a harmonic mean of 17.1."]}, "run_times": {"this_property": ["r²SCAN single point with band energies, 5 runs (6 atoms, 576 k-points): from 14 s (bands at 72 k-points) to 30 s (bands at 320 k-points) on 4 vCPUs (AMD EPYC), summing to 1.9 min.", "r²SCAN single point with band energies, 2 runs (6 atoms, 576 k-points): 9 s (bands at 407 k-points) and 12 s (bands at 1,120 k-points) on 16 vCPUs (AMD EPYC).", "BoltzTraP2, band interpolation and Boltzmann transport, 4 runs (6 atoms, 5 bands): from 6 s (72 irreducible k-points) to 18 s (1,120 irreducible k-points) on 4 vCPUs (AMD EPYC), summing to 40 s.", "Together these used 16 vCPU-minutes."]}}